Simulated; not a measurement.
{"formula": "NiMoO4", "space_group": "P2_1/c", "property": "band gap", "method": {"name": "HSE06, without phonons or spin–orbit coupling", "program": "dft", "known_error": "In our tests on 44 magnetic insulators of 3d metals, HSE06 missed the measured gap, mostly an edge of absorption, by 0.7 eV on average, and was usually too wide."}, "notes": ["Whether the gap is direct is judged in the zone of the magnetic cell, which is twice as large as the crystal's primitive cell and folds its bands.", "Excitations within a partly filled d shell can absorb light far below this gap.", "The remaining notes are on the crystal's structure and ground state.", "r²SCAN+U can choose the wrong magnetic order, or give one to a crystal that really has none."], "structure": {"cell": {"a": 5.32, "b": 8.564, "c": 7.988, "beta": 123.09}, "sites": [["Ni", "4e", 0.173, 0.0509, 0.4003], ["Mo", "4e", 0.3414, 0.6803, 0.5982], ["O", "4e", 0.1069, 0.6498, 0.0326], ["O", "4e", 0.176, 0.5551, 0.391], ["O", "4e", 0.3162, 0.2479, 0.8504], ["O", "4e", 0.413, 0.5785, 0.8188]], "relaxed_in": "r²SCAN+U (U = 2.4 eV on Ni and 2.7 eV on Mo)", "starting_structure": "a calculated one from the Alexandria database"}, "values": {"band_gap_eV": 4.47, "gap_type": "indirect", "least_direct_gap_eV": 4.52, "sizes_of_the_largest_moments_within_atomic_spheres_μB": {"Ni": 1.72}}, "measured": ["Measured on NiMoO4 (C2/m): band gap 2.0 eV.", "Measured on NiMoO4 (C2/m): band gap 2.2 eV.", "Measured on NiMoO4 (C2/m): optical gap 2.81 eV (powder, UV-Vis diffuse reflectance).", "Measured on NiMoO4 (C2/m): ordered moment 1.62 μB (for Ni, 1.5 K, neutron powder diffraction).", "Measured on NiMoO4 (C2/m): smallest direct gap 2.99 eV (single crystal, 295 K, optical absorption)."], "ground_state": {"method": "r²SCAN+U", "program": "dft", "energy_above_hull_meV_per_atom": 30, "band_gap_eV": 3.5, "magnetic_order": "antiferromagnetic"}, "notes_on_the_results": {"notes": ["The remaining notes are on the crystal's structure and ground state.", "The crystal lies 30 meV per atom above another structure of this formula, one from the Materials Project in space group P2/c."]}, "run_times": {"this_property": ["HSE06 single point with band energies (48 atoms, 12 k-points, bands at 5 k-points, spin-polarised): 2.1 min on 32 vCPUs (AMD EPYC)."]}}